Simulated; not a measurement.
{"formula": "Ba2PrSbO6", "space_group": "R-3", "property": "orbital make-up of the electronic states", "method": {"name": "r²SCAN, with Löwdin's projections of the states", "program": "our DFT code", "known_error": "In our tests on 61 crystals, our DFT code and VASP agreed within 0.05 eV on a centre and 1 point on a share nine times in ten, but another choice of orbitals often changes a share by 10 to 60% of itself, and typically moves a centre by 0.1 eV, or by 0.3 for an early metal's d and 0.7 for a metal's p."}, "notes": ["Our DFT code projects the states on free atoms' orbitals, made orthogonal by Löwdin's method, and our own script averages over energy, so counts and shares are approximate.", "A shell's centre is the mean energy of the middle 80% of its filled states, over all its element's atoms, and its marks are the means around their 10% and 90% points. Its count includes its share of the bonds, so a formally empty shell has one too.", "What a shell has below the lowest energy that is counted, as in the 2s bands of N, O and F, is left out, so its count can be short.", "Energies are from the valence-band top, and states are counted down to −12 eV, or −17 for Ba 5p and Sb 5s. A shell may have gaps between its marks, so its centre is a mean and needn't be a level. Weight in a distant band can pull a mark far out, and the centre too.", "The shares of the highest filled and the lowest empty state are means over any states that are degenerate with them. Those within 0.3 eV can differ, since a flatter band nearby can outweigh that state.", "The rest of the states lies in shells that aren't named, such as most elements' outer s, or in no orbital, as between the atoms. Most metals' empty p shells aren't projected on, so their neighbours' counts and shares take in part of that weight.", "The empty d shell of Ba is projected on for the shares, and not for the counts.", "The d shells of Ba and Pr are wide enough to take in part of the neighbours' states, so their weight in the filled states can be too high.", "These states are calculated without spin–orbit coupling, which would split Ba 5p and Sb 5p.", "The remaining notes are on the crystal's structure and ground state.", "Pr is calculated as trivalent, with its 4f electrons held in the core, so their moment and levels are left out. Its PAW file is pslibrary's, regenerated with an added f projector that was set by agreement with VASP.", "Pr's filled 4f level can really lie above the anions' bands, and narrow the gap greatly.", "The gap in r²SCAN is usually too narrow, unless a real 4f level lies inside it.", "The ground state's values with spin–orbit coupling are our DFT code's without it, plus the changes that VASP finds in r²SCAN, since our DFT code can't add it with our PAW files that hold 4f electrons in the core."], "values": {"filled_shells": {"Ba 5p": {"electrons_per_atom": 5.9, "centre_eV": -10.69, "lower_mark_eV": -10.9, "upper_mark_eV": -10.3}, "Pr 5d": {"electrons_per_atom": 1.4, "centre_eV": -2.21, "lower_mark_eV": -6.4, "upper_mark_eV": -1.0}, "Sb 5s": {"electrons_per_atom": 0.7, "centre_eV": -6.91, "lower_mark_eV": -9.9, "upper_mark_eV": -6.7}, "Sb 5p": {"electrons_per_atom": 1.1, "centre_eV": -3.72, "lower_mark_eV": -4.1, "upper_mark_eV": -3.1}, "O 2p": {"electrons_per_atom": 5.1, "centre_eV": -1.45, "lower_mark_eV": -4.0, "upper_mark_eV": -0.3}}, "shares_within_0.3_eV_of_the_valence_band_top_percent": {"O 2p": 95, "Ba 5d": 2, "the rest": 2}, "shares_within_0.3_eV_of_the_conduction_band_bottom_percent": {"Sb 5s": 31, "Pr 5d": 23, "O 2p": 22, "Ba 5d": 3, "the rest": 21}, "shares_of_the_highest_filled_state_percent": {"O 2p": 96, "Ba 5d": 3, "the rest": 1}, "shares_of_the_lowest_empty_state_percent": {"Sb 5s": 35, "Pr 5d": 29, "O 2p": 20, "Ba 5d": 3, "the rest": 13}}, "structure": {"cell": {"a": 6.116, "c": 14.831}, "sites": [["Ba", "6c", 0, 0, 0.2514], ["Pr", "3a", 0, 0, 0], ["Sb", "3b", 0, 0, 0.5], ["O", "18f", 0.0296, 0.4686, 0.2441]], "relaxed_in": "r²SCAN", "starting_structure": "a calculated one from the Materials Project"}, "ground_state": {"method": "r²SCAN", "program": "our DFT code", "energy_above_hull_meV_per_atom": 0, "magnetic_order_without_4f_moments": "none"}, "notes_on_the_results": {"notes": ["The highest energy at which Ba 5p holds most of the states is −10.53 eV, and the next band begins 3.25 eV above that."]}, "run_times": {"this_property": ["Our DFT code, r²SCAN single point with density of states, 2 runs (10 atoms, 5×5×5 k-mesh, 11×11×11 k-mesh for the density of states): 13 to 14 s each on 16 vCPUs (AMD EPYC).", "Of these, the runs added for the analysis of the shells (methods run: r²SCAN) used 3.5 vCPU-minutes.", "Of these, the runs added for the analysis of the band edges (methods run: r²SCAN) used 3.7 vCPU-minutes.", "A calculation may also rest on runs that weren't added for it."]}}